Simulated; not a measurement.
{"formula": "KMg3In2", "space_group": "Immm", "property": "Bader charges", "method": {"name": "r²SCAN, with Bader's analysis of the density", "program": "our DFT code", "known_error": "In our tests on over 100 crystals, our DFT code's and VASP's mean charges of an element differed by 0.01 e in the median, and by about 0.3 e at most, in perchlorates, where our DFT code's match a calculation with all the electrons."}, "notes": ["Sites are numbered by element in the order of the structure's list, and are given only where an element's atoms differ by 0.05 e or more.", "A Bader charge is not an oxidation state: in a salt it's usually smaller, and in an alloy it also counts how the atoms share the space.", "Our own script averages the atoms' charges, and gives any maximum of the density on a bond between two like atoms of a non-metal or metalloid to those atoms.", "Electrons between the atoms, as in an electride, count as an atom's unless the density has a maximum there."], "structure": {"cell": {"a": 4.424, "b": 8.553, "c": 17.621}, "sites": [["K", "4i", 0, 0, 0.4039], ["Mg", "4j", 0.5, 0, 0.0828], ["Mg", "8l", 0, 0.1902, 0.1788], ["In", "4g", 0, 0.1893, 0], ["In", "4j", 0.5, 0, 0.2473]], "relaxed_in": "r²SCAN", "starting_structure": "a calculated one from the Alexandria database"}, "values": {"mean_charges_e": {"K": 0.73, "Mg": 1.3, "In": -2.31}, "charges_of_unlike_sites_e": {"In1": -1.84, "In2": -2.78}, "mean_basin_volumes_Å3": {"K": 23.0, "Mg": 10.6, "In": 56.0}}, "ground_state": {"method": "r²SCAN", "program": "our DFT code", "energy_above_hull_meV_per_atom": 26, "magnetic_order": "none"}, "run_times": {"this_property": ["Our DFT code, r²SCAN single point with Bader charges (12 atoms, 288 k-points): 23 s on 16 vCPUs (Intel Xeon)."]}}